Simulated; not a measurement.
{"formula": "Ag2Ni2TeO6", "space_group": "C2/m", "property": "surface energy and band edges", "of": {"face": "(1 1 0)", "termination": "O, with AgNi at 0.34 Å beneath it as cut"}, "method": {"name": "r²SCAN+U (U = 2.4 eV on Ni) on a slab", "program": "dft"}, "notes": ["The cut breaks 12.2 Ni–O (2.09 to 2.10 Å) and 6.1 Ag–O (2.48 Å) bonds per nm², besides 6.1 Ag–O (2.80 Å) and 3.1 Ag–Ag (2.90 Å) contacts, for the two new faces together.", "With a U, the d or f electrons at a face may have several states, and no other was sought.", "The slab is bare and stoichiometric. A learned potential (PET-OMat) chose its cut and starting positions, from which r²SCAN+U relaxed it.", "The values leave out spin–orbit coupling.", "The remaining notes are on the crystal's structure and ground state.", "In our tests on oxides of divalent Mn or Ni, the gap in r²SCAN with a U was mostly too narrow, by up to 1.8 eV.", "r²SCAN+U can choose the wrong magnetic order, or give one to a crystal that really has none."], "caution": "Some of these results are doubtful; see the notes after them.", "structure": {"cell": {"a": 5.278, "b": 9.008, "c": 6.411, "beta": 115.6}, "sites": [["Ag", "4g", 0, 0.3169, 0], ["Ni", "4h", 0, 0.3343, 0.5], ["Te", "2c", 0, 0, 0.5], ["O", "4i", 0.4061, 0, 0.6858], ["O", "8j", 0.0629, 0.158, 0.3205]], "relaxed_in": "r²SCAN+U (U = 2.4 eV on Ni)", "starting_structure": "a calculated one from the Alexandria database", "slab": {"atoms": 66, "thickness_A": 12.6, "surface_cell": {"a": 7.33, "b": 9.11, "gamma": 102.0}}}, "values": {"surface_energy_J_per_m2": null, "ionisation_energy_eV": null, "electron_affinity_eV": null}, "ground_state": {"method": "r²SCAN+U", "program": "dft", "energy_above_hull_meV_per_atom": 19, "magnetic_order": "antiferromagnetic"}, "notes_on_the_results": {"notes": ["More than 3.5 Å below the face, neighbouring atoms move 1.8 Å against each other as the slab relaxes, so it may no longer be a piece of this crystal. So its figures are unreliable, and none is given as a value."], "on_the_method": {"known_error": "None applies, since it gives no value."}}, "run_times": {"this_property": ["The learned potential PET-OMat, first guess at the structure, which DFT may not use (22 atoms): 10 s on 4 vCPUs (Intel Xeon).", "The learned potential PET-OMat, screening and relaxations of candidate slabs, 4 runs: from 2.2 min (at most 96 atoms, 1 face) to 10 min (at most 96 atoms, 8 faces) on 16 vCPUs (AMD EPYC), summing to 23 min.", "r²SCAN+U relaxation in a fixed cell, 4 runs (spin-polarised, cell with vacuum): from 56 s (44 atoms, 15 k-points, 6 steps) to 13 min (66 atoms, 12 k-points, 23 steps) on 16 vCPUs (Intel Xeon), summing to 24 min.", "r²SCAN+U single point, 8 runs (spin-polarised): from 45 s (22 atoms, 144 k-points) to 3.3 min (66 atoms, 16 k-points, cell with vacuum) on 16 vCPUs (Intel Xeon), summing to 14 min.", "r²SCAN+U single point with band energies, 2 runs (spin-polarised): 22 s (22 atoms, 75 k-points, bands at 1 k-point) and 5.2 min (66 atoms, 24 k-points, bands at 22 k-points, cell with vacuum) on 16 vCPUs (Intel Xeon).", "r²SCAN+U single point with band energies (22 atoms, 36 k-points, bands at 1 k-point, spin-polarised): 65 s on 4 vCPUs (Intel Xeon).", "HSE06 single point with band energies (22 atoms, 36 k-points, bands at 2 k-points, spin-polarised): 1.8 min on 16 vCPUs (Intel Xeon).", "HSE06 single point (44 atoms, 8 k-points, spin-polarised, cell with vacuum): 8.4 min on 16 vCPUs (Intel Xeon).", "Together these used 20 vCPU-hours.", "These runs were for 3 cuts of its faces together."]}}